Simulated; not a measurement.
{"formula": "Pb2(CO3)Br2", "space_group": "P4/mbm", "property": "phonon spectrum", "method": {"name": "harmonic phonons by finite displacements in r²SCAN", "program": "The DFT code for the forces and phonopy 4.13 for the interpolation, with our own scripts for the force constants and sums", "known_error": "In our tests of r²SCAN on insulators without moments, the highest optical frequency at Γ, without any longitudinal shift, was typically 1.3% from the measured one (91 crystals) and the entropy at 298 K 1.2% (62), with nine in ten within about 6 and 4%, but one soft polar mode was 30% too low."}, "notes": ["The force constants are from frozen waves at 6 distinct wavevectors, on a superlattice that is at least 16 Å across.", "The LO–TO splitting is from Born charges and ε∞ found by perturbation theory with r²SCAN.", "The optical frequencies at Γ are without the shift of the longitudinal modes.", "The sums over the modes are given whether or not the crystal survives to each temperature, and leave out anharmonicity and thermal expansion.", "An instability between the calculated wavevectors could be missed, as could a weak one to a uniform strain.", "The Debye temperature is that of a Debye spectrum with the same mean frequency, and can lie far from the usual one, which rests on the sound waves.", "The dispersion's lines are in the reciprocal axes of the conventional cell, and run from Γ up to the wave that doubles the primitive cell. A point with * is interpolated, which is least sure for the lowest branches, and can make a real mode imaginary. At ζ = 0 the longitudinal modes have their shift for that direction. Only the lowest and the highest modes are listed, and … stands for the rest.", "The vibrations are calculated without spin–orbit coupling, which can shift them with such heavy atoms.", "The remaining notes are on the crystal's structure and ground state.", "The gap in r²SCAN is typically 20 to 30% too narrow, by our tests.", "With spin–orbit coupling a gap in r²SCAN is usually too narrow, so it needn't be nearer the real one than the gap without."], "values": {"has_imaginary_modes": false, "highest_frequency_cm-1": 1565, "optical_frequencies_at_gamma_cm-1": [15, 15, 31, 31, 33, 33, 35, 38, 38, 38, 38, 44, 48, 49, 57, 57, 57, 58, 58, 60, 65, 65, 66, 66, 71, 74, 74, 77, 77, 77, 78, 80, 80, 81, 86, 86, 86, 99, 99, 100, 100, 100, 107, 110, 117, 125, 129, 129, 130, 130, 130, 142, 142, 158, 159, 166, 170, 181, 191, 191, 206, 228, 232, 237, 237, 272, 272, 286, 286, 646, 646, 650, 663, 751, 751, 752, 753, 831, 832, 832, 833, 1074, 1074, 1074, 1078, 1340, 1353, 1353, 1393, 1440, 1440, 1458, 1501], "highest_longitudinal_frequency_at_gamma_cm-1": 1565, "frequencies_at_zone_boundary_cm-1": {"Z": [13, 13, 18, 18, 28, 28, 34, 34, 38, 40, 40, 42, 46, 48, 51, 51, 53, 53, 55, 57, 57, 57, 58, 60, 64, 64, 64, 67, 70, 76, 77, 79, 84, 84, 86, 86, 87, 87, 88, 94, 97, 97, 100, 100, 100, 109, 112, 125, 128, 128, 129, 129, 130, 135, 142, 142, 158, 160, 167, 170, 188, 188, 190, 206, 228, 232, 238, 238, 276, 276, 287, 333, 646, 646, 650, 663, 751, 751, 753, 757, 831, 832, 832, 833, 1074, 1074, 1074, 1077, 1340, 1353, 1353, 1395, 1441, 1441, 1458, 1565], "X": [18, 18, 30, 30, 31, 31, 34, 34, 38, 38, 40, 40, 45, 45, 47, 47, 53, 53, 54, 54, 56, 56, 63, 63, 65, 65, 73, 73, 76, 76, 77, 77, 80, 80, 83, 83, 92, 92, 94, 94, 96, 96, 100, 100, 105, 105, 111, 111, 130, 130, 131, 131, 141, 141, 145, 145, 164, 164, 170, 170, 187, 187, 202, 202, 229, 229, 241, 241, 273, 273, 285, 285, 645, 645, 657, 657, 751, 751, 752, 752, 831, 831, 833, 833, 1074, 1074, 1076, 1076, 1347, 1347, 1380, 1380, 1440, 1440, 1474, 1474], "M": [19, 19, 27, 27, 29, 29, 32, 32, 33, 33, 33, 33, 43, 43, 48, 48, 55, 55, 57, 57, 61, 61, 66, 66, 66, 66, 74, 74, 76, 76, 78, 78, 78, 78, 79, 79, 80, 80, 93, 93, 99, 99, 106, 106, 107, 107, 125, 125, 125, 125, 128, 128, 129, 129, 144, 144, 164, 164, 173, 173, 195, 195, 199, 199, 228, 228, 243, 243, 272, 272, 286, 286, 646, 646, 656, 656, 752, 752, 752, 752, 831, 831, 832, 832, 1074, 1074, 1076, 1076, 1355, 1355, 1374, 1374, 1443, 1443, 1467, 1467], "A": [26, 26, 28, 28, 29, 29, 29, 29, 36, 36, 43, 43, 49, 49, 52, 52, 55, 55, 56, 56, 63, 63, 65, 65, 68, 68, 72, 72, 72, 72, 80, 80, 81, 81, 82, 82, 86, 86, 87, 87, 97, 97, 104, 104, 107, 107, 118, 118, 123, 123, 127, 127, 129, 129, 143, 143, 164, 164, 176, 176, 190, 190, 191, 191, 228, 228, 245, 245, 276, 276, 291, 291, 646, 646, 656, 656, 752, 752, 754, 754, 831, 831, 832, 832, 1074, 1074, 1076, 1076, 1355, 1355, 1370, 1370, 1445, 1445, 1471, 1471], "R": [28, 28, 28, 28, 34, 34, 34, 34, 37, 37, 43, 43, 51, 51, 52, 52, 52, 52, 55, 55, 58, 58, 64, 64, 66, 66, 73, 73, 75, 75, 76, 76, 82, 82, 85, 85, 90, 90, 94, 94, 96, 96, 96, 96, 106, 106, 111, 111, 129, 129, 130, 130, 136, 136, 141, 141, 163, 163, 173, 173, 176, 176, 201, 201, 229, 229, 243, 243, 278, 278, 296, 296, 645, 645, 657, 657, 752, 752, 754, 754, 831, 831, 833, 833, 1074, 1074, 1076, 1076, 1346, 1346, 1377, 1377, 1441, 1441, 1483, 1483]}, "dispersion_cm-1": {"(ζ, 0, 0)": {"ζ = 0": [0, 0, 0, 15, 15, 31, 31, 33, 35, 37, 38, 38, 38, 44, 48, 49, 56, 57, 57, 58, "…", 1369, 1393, 1440, 1440, 1458, 1501], "ζ = 1/4*": [9, 18, 18, 26, 30, 31, 34, 34, 37, 37, 39, 40, 42, 42, 44, 48, "…", 1389, 1440, 1440, 1461, 1492], "ζ = 1/2": [18, 18, 30, 30, 31, 31, 34, 34, 39, 39, 40, 40, 45, 45, 47, 47, 53, 53, 54, 54, 56, 56, 63, 63, 65, 65, 73, 73, 76, 76, "…", 1076, 1076, 1347, 1347, 1380, 1380, 1440, 1440, 1474, 1474]}, "(ζ, ζ, 0)": {"ζ = 0": [0, 0, 0, 15, 15, 31, 31, 33, 35, 37, 38, 38, 38, 44, 48, 49, 56, 57, 57, 58, "…", 1369, 1393, 1440, 1440, 1458, 1501], "ζ = 1/4*": [14, 18, 20, 28, 28, 30, 34, 35, 37, 38, 39, 40, 42, 44, 44, "…", 1386, 1440, 1441, 1463, 1485], "ζ = 1/2": [19, 19, 27, 27, 29, 29, 32, 32, 33, 33, 33, 33, 43, 43, 48, 48, 55, 55, 57, 57, 61, 61, 66, 66, 66, 66, 74, 74, 76, 76, "…", 1076, 1076, 1355, 1355, 1374, 1374, 1443, 1443, 1467, 1467]}, "(0, 0, ζ)": {"ζ = 0": [0, 0, 0, 15, 15, 31, 31, 33, 33, 35, 37, 38, 38, 38, 44, 48, 55, 57, 57, 57, 58, 58, "…", 1353, 1353, 1393, 1440, 1440, 1458, 1565], "ζ = 1/4*": [9, 9, 17, 17, 29, 29, 29, 34, 36, 38, 38, 38, 42, 42, 45, 48, 55, 55, 55, 56, 58, "…", 1353, 1353, 1394, 1441, 1441, 1458, 1565], "ζ = 1/2": [13, 13, 18, 18, 28, 28, 34, 34, 38, 39, 39, 42, 46, 48, 51, 51, 53, 53, 55, 57, 57, 57, 58, "…", 1353, 1353, 1395, 1441, 1441, 1458, 1565]}}, "density_of_states": {"bin_width_cm-1": 100, "percent_of_modes": [45, 21, 9, 0, 0, 0, 4, 4, 4, 0, 4, 0, 0, 4, 4, 0]}, "mean_frequency_cm-1": 336, "mean_frequency_by_element_cm-1": {"Pb": 60, "C": 977, "O": 476, "Br": 81}, "debye_temperature_of_the_mean_frequency_K": 645, "widest_gap_cm-1": 312, "branch_groups": [{"branches": 64, "range_cm-1": [0, 206], "kinetic_energy_percent": {"Br": 37, "Pb": 37, "O": 23}}, {"branches": 4, "range_cm-1": [228, 245], "kinetic_energy_percent": {"O": 97}}, {"branches": 4, "range_cm-1": [272, 333], "kinetic_energy_percent": {"O": 82, "C": 12}}, {"branches": 4, "range_cm-1": [645, 663], "kinetic_energy_percent": {"O": 93}}, {"branches": 4, "range_cm-1": [751, 757], "kinetic_energy_percent": {"O": 94}}, {"branches": 4, "range_cm-1": [831, 833], "kinetic_energy_percent": {"C": 78, "O": 22}}, {"branches": 4, "range_cm-1": [1073, 1078], "kinetic_energy_percent": {"O": 99}}, {"branches": 4, "range_cm-1": [1340, 1395], "kinetic_energy_percent": {"C": 72, "O": 28}}, {"branches": 2, "range_cm-1": [1440, 1445], "kinetic_energy_percent": {"C": 75, "O": 25}}, {"branches": 2, "range_cm-1": [1458, 1565], "kinetic_energy_percent": {"C": 74, "O": 26}}], "zero_point_energy_meV_per_atom": 62.5, "vibrational_free_energy_meV_per_atom": {"50 K": 61, "100 K": 54, "200 K": 30, "298 K": -3, "600 K": -140, "1000 K": -376}, "vibrational_entropy_J_per_K_mol_atoms": {"50 K": 8.0, "100 K": 16.9, "200 K": 28.4, "298 K": 35.9, "600 K": 50.6, "1000 K": 62.4}, "isochoric_heat_capacity_J_per_K_mol_atoms": {"50 K": 10.3, "100 K": 15.0, "200 K": 18.0, "298 K": 19.6, "600 K": 22.4, "1000 K": 23.8}, "isochoric_specific_heat_at_298_K_J_per_g_K": 0.247, "mean_on_site_force_constant_N_per_m": {"Pb": 67, "C": 843, "O": 364, "Br": 36}, "rms_displacement_along_one_axis_at_298_K_Å": {"Pb": 0.155, "C": 0.11, "O": 0.137, "Br": 0.149}, "rms_displacement_along_one_axis_at_0_K_Å": {"Pb": 0.043, "C": 0.056, "O": 0.069, "Br": 0.055}, "rms_displacement_by_axis_at_298_K_Å": {"Pb": {"c": 0.138, "perpendicular to c": 0.162}, "C": {"c": 0.107, "perpendicular to c": 0.112}, "O": {"c": 0.125, "perpendicular to c": 0.142}, "Br": {"c": 0.171, "perpendicular to c": 0.137}}}, "structure": {"cell": {"a": 8.369, "c": 9.151}, "sites": [["Pb", "8k", 0.162, 0.662, 0.2498], ["C", "4g", 0.3243, 0.8243, 0], ["O", "4g", 0.2139, 0.7139, 0], ["O", "8k", 0.3735, 0.8735, 0.1243], ["Br", "4e", 0, 0, 0.2314], ["Br", "4h", 0.3485, 0.8485, 0.5]], "relaxed_in": "r²SCAN", "starting_structure": "a measured one from the Crystallography Open Database"}, "ground_state": {"method": "r²SCAN", "program": "dft", "energy_above_hull_meV_per_atom": 0, "magnetic_order": "none"}, "notes_on_the_results": {"notes": ["The zone's boundary is listed only where a wave doubles the cell. The softest mode there has 94% of its kinetic energy on Pb, and moves the atoms mostly perpendicular to c. Pb moves furthest."]}, "run_times": {"this_property": ["r²SCAN single point (32 atoms, 32 k-points): 41 s on 4 vCPUs (AMD EPYC).", "r²SCAN single point, 67 runs: from 11 s (32 atoms, 32 k-points) to 52 s (64 atoms, 16 k-points) on 16 vCPUs (AMD EPYC), summing to 38 min.", "r²SCAN DFPT permittivity and Born charges with their ground state (32 atoms, 3×3×3 k-mesh, further k-points of its own for the field's response): 27 s on 16 vCPUs (AMD EPYC).", "phonopy, phonon spectrum and thermal properties from given force constants (32 atoms): 3 s on 4 vCPUs (AMD EPYC).", "phonopy, phonon density of states from given force constants (32 atoms): 2 s on 4 vCPUs (AMD EPYC).", "phonopy, phonon dispersion from given force constants (32 atoms): 2 s on 4 vCPUs (AMD EPYC).", "Together these used 10 vCPU-hours."]}}